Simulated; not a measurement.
{"formula": "AlTi2O5", "space_group": "Cmcm", "property": "surface energy and work function", "of": {"face": "(1 0 0)", "termination": "AlTi2O5, with AlTi2O5 at 1.86 Å beneath it as cut"}, "method": {"name": "r²SCAN on a slab", "program": "dft", "known_error": "In our r²SCAN tests on four faces of Fe and Ni, work functions were 0.25 to 1.0 eV too low, and Fe's mean surface energy matched measurement; other magnets' are untested."}, "notes": ["The slab was started in the crystal's magnetic order, and no other was tried at the face.", "The surface stress is rough: in our test on one face of a metal, it went from 0.8 to 1.9 N/m with the mesh and the thickness.", "The moments are sizes, for each element's outermost atoms, however deep those lie. Each is within a sphere whose radius is about 0.4 of its atom's shortest bond, so a change in that bond at the face changes the value by that alone.", "The cut breaks 8.6 Ti–O (1.94 Å) and 4.3 Al–O (1.92 Å) bonds per nm², for the two new faces together.", "The slab's atoms weren't shaken in DFT, so any distortion that orders the orbitals at the face may have been missed. In our tests with a U on six faces whose ions have a choice of orbitals, shaking lowered two surface energies, by 12 and 23%.", "The slab is bare and stoichiometric. A learned potential (PET-OMat) chose its cut and starting positions, from which r²SCAN relaxed it. A reconstruction may have been missed, and no other thickness was tried.", "The remaining notes are on the crystal's structure and ground state.", "Without a U, r²SCAN can turn an insulating oxide or halide with moments into a metal.", "r²SCAN can give a metal moments that are too large, or that the real one lacks, and can choose the wrong order."], "caution": "Some of these results are doubtful; see the notes after them.", "values": {"surface_energy_J_per_m2": 1.08, "work_function_eV": 3.24, "tensile_surface_stress_averaged_over_directions_N_per_m": 2.1, "outer_atoms_move_out_from_slab_middle_A": {"O": {"least": 0.01, "greatest": 0.15}, "Ti": -0.06, "Al": -0.21}, "moment_within_spheres_of_topmost_atoms_μB": {"Ti": 0.33}, "their_moment_within_spheres_in_the_crystal_μB": {"Ti": 0.34}}, "structure": {"cell": {"a": 3.714, "b": 9.712, "c": 9.615}, "sites": [["Al", "4c", 0, 0.1915, 0.25], ["Ti", "8f", 0, 0.1319, 0.5693], ["O", "4c", 0, 0.7415, 0.25], ["O", "8f", 0, 0.0542, 0.1182], ["O", "8f", 0, 0.3127, 0.085]], "relaxed_in": "r²SCAN", "starting_structure": "a calculated one from the Alexandria database", "slab": {"atoms": 96, "thickness_A": 11.1, "surface_cell": {"a": 9.62, "b": 9.71, "gamma": 90.0}}}, "ground_state": {"method": "r²SCAN", "program": "dft", "energy_above_hull_meV_per_atom": 28, "magnetic_order": "ferromagnetic"}, "notes_on_the_results": {"notes": ["In r²SCAN+U (U = 1.4 eV on Ti) the crystal has a gap of 0.19 eV. Here it's relaxed and cut without the U, which our slabs keep only for closed shells, or for magnets with a clear gap. The slab's d or f electrons may still have settled in other orbitals than the crystal's, which isn't checked directly."]}, "run_times": {"this_property": ["The learned potential PET-OMat, first guess at the structure, which DFT may not use (16 atoms): 14 s on 4 vCPUs (AMD EPYC).", "The learned potential PET-OMat, screening and relaxations of candidate slabs, 4 runs: from 44 s (at most 96 atoms, 1 face) to 4.5 min (at most 96 atoms, 14 faces) on 16 vCPUs (Intel Xeon), summing to 9.4 min.", "r²SCAN relaxation in a fixed cell, 4 runs (spin-polarised, cell with vacuum): from 77 s (32 atoms, 100 k-points, 8 steps) to 6.9 min (64 atoms, 40 k-points, 8 steps) on 16 vCPUs (AMD EPYC), summing to 16 min.", "r²SCAN single point, 8 runs (spin-polarised): from 34 s (16 atoms, 1,575 k-points) to 5.1 min (64 atoms, 90 k-points, cell with vacuum) on 16 vCPUs (AMD EPYC), summing to 20 min.", "Together these used 12 vCPU-hours.", "These runs were for 4 cuts of its faces together."]}}